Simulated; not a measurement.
{"formula": "Pm6CoBr10", "space_group": "P-1", "property": "altermagnetism and spin splitting", "method": {"name": "r²SCAN+rVV10", "program": "our DFT code", "known_error": "Its classing of a given order agreed with a second analysis for all 137 antiferromagnets in our tests, so it is as sure as the calculated order and structure."}, "notes": ["The class leaves out the moments of the 4f electrons that are held in the core, and so holds only while those have no order of their own.", "The remaining notes are on the crystal's structure and ground state.", "Pm is calculated as trivalent, with its 4f electrons held in the core, so their moment and levels are left out. Its PAW file is pslibrary's, regenerated with an added f projector that was set by agreement with VASP.", "Without a U, the gap in r²SCAN+rVV10 of a compound with moments on an open d shell can be several times too narrow.", "r²SCAN+rVV10 can choose the wrong magnetic order, or give one to a crystal that really has none."], "values": {"is_altermagnet_without_4f_moments": false, "largest_spin_moment_within_a_sphere_without_4f_moments_μB": 0.52}, "structure": {"cell": {"a": 7.417, "b": 9.114, "c": 9.269, "alpha": 109.21, "beta": 97.51, "gamma": 106.61}, "sites": [["Pm", "2i", 0.0248, 0.7071, 0.9091], ["Pm", "2i", 0.124, 0.0433, 0.7479], ["Pm", "2i", 0.3737, 0.1461, 0.186], ["Co", "1a", 0, 0, 0], ["Br", "2i", 0.0899, 0.3714, 0.8214], ["Br", "2i", 0.1919, 0.7261, 0.6374], ["Br", "2i", 0.2693, 0.0856, 0.4618], ["Br", "2i", 0.3713, 0.4759, 0.2784], ["Br", "2i", 0.4481, 0.8177, 0.0859]], "relaxed_in": "r²SCAN+rVV10", "starting_structure": "a guess, made by putting other elements into another crystal's structure, and relaxing or resizing it with learned potentials"}, "ground_state": {"method": "r²SCAN+rVV10", "program": "our DFT code", "energy_above_hull_meV_per_atom": 0, "magnetic_order_without_4f_moments": "antiferromagnetic"}, "notes_on_the_results": {"notes": ["In the calculated order, spins are opposed in all of the Co–Co pairs at 7.42 Å and in all at 9.11 Å. The real crystal's pattern can be another.", "It isn't an altermagnet, since a translation takes one spin's atoms to the other's, which makes the two spins' bands the same at every k-point. None of the orders that were searched is one.", "The remaining notes are on the crystal's structure and ground state.", "Going by its neighbours Nd and Sm, Pm is probably divalent in salts such as its diiodide, but is held trivalent here. So this crystal may really lie above a mixture that holds Pm²⁺.", "The spins lie 7.4 Å or more apart and hardly couple, so they would be paramagnetic at all but the lowest temperatures."]}}